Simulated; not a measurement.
{"formula": "C6H18B3Cl6N3Si3", "space_group": "R3c", "property": "electric field gradients and quadrupole couplings", "method": {"name": "r²SCAN+rVV10", "program": "dft", "known_error": "In our tests on 74 crystals, 83 quadrupole couplings of various elements lay typically 10% from the measured ones, and within 25% four times in five, though small ones can be far off."}, "notes": ["The gradients are for atoms at rest. Vzz is the tensor's principal value of largest size. A coupling is the size of eQVzz/h, for the isotope's tabulated quadrupole moment Q (Stone, IAEA, INDC(NDS)-0833, 2021). A site's number counts its element's sites in the structure's order.", "Our tests had no ²H, and no ¹⁴N in a molecule. Where water or a CH₃, NH₃ or NH₄ group turns, a measured coupling is an average, and can be far smaller.", "The remaining notes are on the crystal's structure and ground state.", "In a crystal of molecules, the gap in r²SCAN+rVV10 was typically 35 to 45% narrower than by G₀W₀ in our tests."], "values": {"sites": {"N": {"Vzz_1e21_V_per_m2": 3.53, "asymmetry": 0.48, "isotope": "14N", "quadrupole_coupling_size_MHz": 1.74, "highest_NQR_line_MHz": 1.52}, "H1": {"Vzz_1e21_V_per_m2": 3.76, "asymmetry": 0.11, "isotope": "2H", "quadrupole_coupling_size_MHz": 0.26, "highest_NQR_line_MHz": 0.202}, "H2": {"Vzz_1e21_V_per_m2": 2.81, "asymmetry": 0.03, "isotope": "2H", "quadrupole_coupling_size_MHz": 0.194, "highest_NQR_line_MHz": 0.147}, "H3": {"Vzz_1e21_V_per_m2": 2.82, "asymmetry": 0.02, "isotope": "2H", "quadrupole_coupling_size_MHz": 0.195, "highest_NQR_line_MHz": 0.147}, "H4": {"Vzz_1e21_V_per_m2": 2.85, "asymmetry": 0.02, "isotope": "2H", "quadrupole_coupling_size_MHz": 0.197, "highest_NQR_line_MHz": 0.149}, "H5": {"Vzz_1e21_V_per_m2": 2.83, "asymmetry": 0.01, "isotope": "2H", "quadrupole_coupling_size_MHz": 0.195, "highest_NQR_line_MHz": 0.147}, "H6": {"Vzz_1e21_V_per_m2": 2.83, "asymmetry": 0.03, "isotope": "2H", "quadrupole_coupling_size_MHz": 0.196, "highest_NQR_line_MHz": 0.148}, "Si": {"Vzz_1e21_V_per_m2": -8.41, "asymmetry": 0.61}, "B": {"Vzz_1e21_V_per_m2": 3.15, "asymmetry": 0.08, "isotope": "11B", "quadrupole_coupling_size_MHz": 3.09, "highest_NQR_line_MHz": 1.55}, "C1": {"Vzz_1e21_V_per_m2": -0.47, "asymmetry": 0.13}, "C2": {"Vzz_1e21_V_per_m2": -1.16, "asymmetry": 0.44}, "Cl1": {"Vzz_1e21_V_per_m2": 18.3, "asymmetry": 0.07, "Vzz_axis": "at right angles to c (towards a neighbouring Si)", "isotope": "35Cl", "quadrupole_coupling_size_MHz": 36.2, "highest_NQR_line_MHz": 18.1}, "Cl2": {"Vzz_1e21_V_per_m2": 17.7, "asymmetry": 0.04, "Vzz_axis": "towards a neighbouring Si", "isotope": "35Cl", "quadrupole_coupling_size_MHz": 34.9, "highest_NQR_line_MHz": 17.5}}}, "structure": {"cell": {"a": 16.765, "c": 12.107}, "sites": [["N", "18b", 0.005, 0.0862, 0], ["H", "18b", 0.0085, 0.1481, -0.0023], ["H", "18b", 0.0494, 0.234, 0.5294], ["H", "18b", 0.0604, 0.5415, 0.9653], ["H", "18b", 0.0782, 0.2511, 0.179], ["H", "18b", 0.0792, 0.1591, 0.7488], ["H", "18b", 0.1659, 0.4272, 0.2011], ["Si", "18b", 0.1263, 0.4442, 0.0142], ["B", "18b", 0.0893, 0.0052, 0.4993], ["C", "18b", 0.0821, 0.2249, 0.2601], ["C", "18b", 0.1582, 0.4807, 0.1588], ["Cl", "18b", 0.0201, 0.3636, 0.6741], ["Cl", "18b", 0.1981, 0.4281, 0.4436]], "relaxed_in": "r²SCAN+rVV10", "starting_structure": "a measured one from the Crystallography Open Database"}, "ground_state": {"method": "r²SCAN+rVV10", "program": "dft", "energy_above_hull_meV_per_atom": 49, "magnetic_order": "none"}, "notes_on_the_results": {"notes": ["By Löwdin's projections, Cl1's p orbital along the axis of Vzz holds 1.58 electrons, and the two across it 1.92 each on average; Cl2's p orbital along the axis of Vzz holds 1.58 electrons, and the two across it 1.92 each on average. These counts move charge from anions to cations, so they compare only between sites with like neighbours, and to about 0.03 electron. In our tests such counts followed large changes of a gradient, but not always those of about 10%.", "The remaining notes are on the crystal's structure and ground state.", "Its volume ends 8% smaller than in the measured structure from which it began. The calculation leaves out thermal and zero-point expansion."]}, "run_times": {"this_property": ["r²SCAN+rVV10 single point with electric field gradients (78 atoms, 54 k-points): 26 s on 16 vCPUs (AMD EPYC).", "r²SCAN+rVV10 single point (78 atoms, 54 k-points): 45 s on 16 vCPUs (AMD EPYC).", "Together these used 19 vCPU-minutes."]}}